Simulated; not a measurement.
{"formula": "BaHBr", "space_group": "P4/nmm", "property": "lattice thermal conductivity", "of": {"temperature_K": 300}, "method": {"name": "the phonons' Boltzmann equation with three-phonon, four-phonon and isotope scattering, and wave-like tunnelling between branches, on forces from r²SCAN+rVV10", "program": "The DFT code, phono3py 4.13 and FourPhonon 1.3, with our own scripts for the force constants", "known_error": "In our test of r²SCAN near 300 K on 44 crystals that are bonded in three dimensions, it lay typically 13% above single crystals' measured values and 50% above polycrystals', and one in ten was off by a factor of 2. None of those was a metal or a magnet, or held hydrogen."}, "notes": ["The conductivity is a mean over directions, for the perfect lattice as it is at 0 K, whether or not that survives to this temperature.", "The force constants were fitted to the forces in 108 randomly displaced supercells, with Born charges found by perturbation theory with r²SCAN.", "The strongest bonds set the cubic forces' share, which says little of a loosely held atom.", "The carriers' medians are weighted by the heat that each mode carries, and that of the free path needn't be the product of the other two. These medians follow whichever modes still carry the heat, so more scattering can raise them.", "Branches are counted from the lowest at each wavevector.", "The phonons' mesh has 2,025 wavevectors, and a listed mode's share of the heat is that of all its equivalent wavevectors together. The modes nearest Γ also stand for the longer waves that the mesh misses, so their shares, and those of the lowest frequencies, depend on the mesh. The four-phonon rates are sampled at random, so the lifetime and share of a mode that is scattered mostly that way can be far off.", "Tunnelling between branches is in the conductivity, and is left out of the shares of the heat and of the medians.", "Hydrogen's zero-point motion is large, and its effect on the force constants is left out. In our test, r²SCAN gave LiH 1.5 times its measured conductivity, and NaH 3 times a pressed pellet's.", "Wavevectors q are in the reciprocal axes of the conventional cell.", "The remaining notes are on the crystal's structure and ground state.", "The gap in r²SCAN+rVV10 is typically 20 to 30% too narrow, by our tests."], "values": {"conductivity_W_per_m_K": 3.5, "conductivity_by_axis_W_per_m_K": {"a": 4.0, "b": 4.0, "c": 2.7}, "isotopically_pure_conductivity_W_per_m_K": 3.6, "conductivity_in_100_nm_grains_W_per_m_K": 2.8, "conductivity_by_axis_within_one_100_nm_grain_W_per_m_K": {"a": 3.1, "b": 3.1, "c": 2.1}, "frequency_below_which_heat_is_carried_in_100_nm_grains_cm-1": {"50%": 63, "90%": 101}, "percent_of_heat_by_the_lowest_three_branches_in_100_nm_grains": 63, "lattice_thermal_diffusivity_mm2_per_s": 2.8, "isochoric_heat_capacity_MJ_per_m3_K": 1.28, "heat_carriers": {"median_free_path_nm": 16, "median_speed_km_per_s": 1.6, "median_lifetime_ps": 11, "percent_of_heat_capacity_that_carries_half_the_heat": 5.6}, "frequency_below_which_heat_is_carried_cm-1": {"50%": 57, "90%": 98}, "percent_of_heat_by_frequency_cm-1": {"0 to 20": 13, "20 to 40": 17, "40 to 60": 24, "60 to 80": 24, "80 to 100": 14, "100 to 120": 7, "over 120": 2}, "percent_of_heat_by_branch": {"1": 21, "2": 21, "3": 26, "4": 6, "5": 6, "6": 4, "7 to 18": 15}, "modes_that_carry_the_most_heat": [{"branch": 3, "at": "q = (1/15, 0, 0)", "equivalent_wavevectors": 4, "frequency_cm-1": 18, "speed_km_per_s": 3.6, "lifetime_ps": 82, "percent_of_heat": 3.0}, {"branch": 2, "at": "q = (1/15, 1/15, 0)", "equivalent_wavevectors": 4, "frequency_cm-1": 14, "speed_km_per_s": 2.0, "lifetime_ps": 210, "percent_of_heat": 2.1}, {"branch": 3, "at": "q = (1/15, 0, 1/9)", "equivalent_wavevectors": 8, "frequency_cm-1": 24, "speed_km_per_s": 3.4, "lifetime_ps": 31, "percent_of_heat": 1.9}, {"branch": 2, "at": "q = (1/15, 1/15, 1/9)", "equivalent_wavevectors": 8, "frequency_cm-1": 18, "speed_km_per_s": 2.0, "lifetime_ps": 69, "percent_of_heat": 1.3}, {"branch": 1, "at": "q = (1/15, 0, 0)", "equivalent_wavevectors": 4, "frequency_cm-1": 10, "speed_km_per_s": 2.0, "lifetime_ps": 100, "percent_of_heat": 1.2}, {"branch": 3, "at": "q = (2/15, 1/15, 1/9)", "equivalent_wavevectors": 16, "frequency_cm-1": 43, "speed_km_per_s": 3.4, "lifetime_ps": 11, "percent_of_heat": 1.0}, {"branch": 1, "at": "q = (1/15, 0, 1/9)", "equivalent_wavevectors": 8, "frequency_cm-1": 12, "speed_km_per_s": 1.6, "lifetime_ps": 66, "percent_of_heat": 0.9}, {"branch": 3, "at": "q = (1/5, 1/15, 1/9)", "equivalent_wavevectors": 16, "frequency_cm-1": 57, "speed_km_per_s": 3.1, "lifetime_ps": 11, "percent_of_heat": 0.8}], "heat_capacity_weighted_anharmonic_linewidth_percent_of_frequency": 2.1, "cubic_forces_at_classical_thermal_displacements_percent_of_harmonic": 21, "four_phonon_percent_of_heat_carrying_phonons_scattering": 20, "tunnelling_percent_of_conductivity": 3}, "structure": {"origin_choice": 2, "cell": {"a": 4.52, "c": 7.32}, "sites": [["Ba", "2c", 0.25, 0.25, 0.1943], ["H", "2a", 0.75, 0.25, 0], ["Br", "2c", 0.25, 0.25, 0.6568]], "relaxed_in": "r²SCAN+rVV10", "starting_structure": "a measured one from the Crystallography Open Database"}, "ground_state": {"method": "r²SCAN+rVV10", "program": "dft", "energy_above_hull_meV_per_atom": 0, "magnetic_order": "none"}, "notes_on_the_results": {"notes": ["The conductivity would be 39% higher without four-phonon scattering, and 1% lower in the relaxation-time approximation.", "Our own correction for the longest sound waves, which phono3py's mesh samples poorly, gives 6% of the conductivity.", "The grains' walls are taken to scatter every phonon. The conductivity in grains includes 0.11 W/(m K) of tunnelling, which was calculated again with the walls' scattering added to the modes' widths. The values by axis within one grain include tunnelling.", "Tunnelling isn't calculated again for the mean values without four-phonon scattering and with one isotope of each element, but is held at 0.11 W/(m K).", "By the fitted force constants, the lowest optical mode at Γ is 72 cm⁻¹, moving the atoms mostly perpendicular to c, with 61% of its kinetic energy on Ba and 39% on Br; and the lowest mode of the waves that double the cell, at Z, is 34 cm⁻¹, moving the atoms mostly perpendicular to c, with 76% of its kinetic energy on Ba and 24% on Br. Under 40 cm⁻¹ the fit can be off by tens of cm⁻¹, and can hide a weak instability. A mode can be low because its atoms are heavy, so these shares needn't show which atom is held most loosely.", "A separate calculation of its harmonic spectrum, by frozen waves, found no imaginary mode at its own wavevectors."]}, "run_times": {"this_property": ["Drawing of randomly displaced supercells: 1 s on 4 vCPUs (Intel Xeon).", "r²SCAN+rVV10 single point, 112 runs: from 6 s (18 atoms, 2×2×2 k-mesh) to 20 s (30 atoms, 2×2×2 k-mesh) on 4 vCPUs, summing to 23 min.", "r²SCAN DFPT permittivity and Born charges with their ground state (6 atoms, 64 k-points, further k-points of its own for the field's response): 10 s on 4 vCPUs (AMD EPYC).", "phono3py and FourPhonon, phonon Boltzmann transport with three-phonon scattering and randomly sampled four-phonon processes, after a fit of force constants to given forces (6 atoms, 2,025 three-phonon q-points): 3.8 min on 16 vCPUs (AMD EPYC).", "Together these used 2.6 vCPU-hours."]}}